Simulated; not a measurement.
{"formula": "Sr2CoTiO6", "space_group": "Fm-3m", "property": "band gap", "method": {"name": "HSE06, without phonons or spin–orbit coupling", "program": "dft", "known_error": "In our tests on 44 magnetic insulators of 3d metals, HSE06 missed the measured gap, mostly an edge of absorption, by 0.7 eV on average, and was usually too wide."}, "notes": ["Whether the gap is direct is judged in the zone of the magnetic cell, which is twice as large as the crystal's primitive cell and folds its bands.", "The remaining notes are on the crystal's structure and ground state.", "r²SCAN+U can choose the wrong magnetic order, or give one to a crystal that really has none."], "values": {"band_gap_eV": 1.92, "gap_type": "direct", "least_direct_gap_eV": 1.92, "sizes_of_the_largest_moments_within_atomic_spheres_μB": {"Co": 0.97}}, "structure": {"cell": {"a": 7.657}, "sites": [["Sr", "8c", 0.25, 0.25, 0.25], ["Co", "4a", 0, 0, 0], ["Ti", "4b", 0.5, 0.5, 0.5], ["O", "24e", 0.2455, 0, 0]], "relaxed_in": "r²SCAN+U (U = 2.3 eV on Co and 1.4 eV on Ti)", "starting_structure": "a calculated one from the Alexandria database"}, "ground_state": {"method": "r²SCAN+U", "program": "dft", "energy_above_hull_meV_per_atom": 39, "band_gap_eV": 0.95, "magnetic_order": "antiferromagnetic"}, "run_times": {"this_property": ["HSE06 single point (20 atoms, 32 k-points, spin-polarised): 67 s on 16 vCPUs (AMD EPYC)."]}}